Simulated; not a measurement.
{"formula": "Hf4TiC5", "space_group": "I4/m", "property": "phonon spectrum", "method": {"name": "harmonic phonons by finite displacements in r²SCAN", "program": "The DFT code for the forces and phonopy 4.13 for the interpolation, with our own scripts for the force constants and sums", "known_error": "In our tests on crystals that r²SCAN makes metals without moments, the entropy at 298 K was typically 2% from the measured one and at worst 13% too low (13 crystals), the highest optical frequency at Γ, without any longitudinal shift, typically 4% and at worst 14% (14), and the zone's boundary wasn't tested."}, "notes": ["The force constants are from frozen waves at 8 distinct wavevectors, on a superlattice that is at least 14 Å across.", "The electrons are smeared by 0.15 eV, which weakens any anomaly that comes from the Fermi surface.", "The sums over the modes are given whether or not the crystal survives to each temperature, and leave out anharmonicity, thermal expansion and the electrons' part.", "The k-points can move a metal's low modes far: in our tests a denser mesh raised one by half in one metal, and made a large imaginary one real in another.", "An instability that the Fermi surface causes between the calculated wavevectors could be missed, as could a weak one to a uniform strain.", "The Debye temperature is that of a Debye spectrum with the same mean frequency, and can lie far from the usual one, which rests on the sound waves.", "The dispersion's lines are in the reciprocal axes of the conventional cell, and run from Γ up to the wave that doubles the primitive cell. A point with * is interpolated, which is least sure for the lowest branches, and can make a real mode imaginary.", "Wavevectors q are in the reciprocal axes of the conventional cell. After ≡ comes the shortest equivalent one.", "The values leave out spin–orbit coupling."], "values": {"has_imaginary_modes": false, "highest_frequency_cm-1": 723, "optical_frequencies_at_gamma_cm-1": [162, 164, 169, 171, 171, 178, 178, 206, 207, 220, 278, 278, 378, 416, 416, 525, 528, 570, 573, 573, 590, 590, 591, 593, 652, 661, 661], "frequencies_at_zone_boundary_cm-1": {"q = (1/2, 1/2, 0)": [101, 103, 115, 120, 156, 157, 159, 162, 168, 186, 198, 202, 212, 248, 281, 384, 469, 480, 481, 509, 518, 550, 563, 583, 588, 596, 604, 645, 659, 663], "q = (1/2, 0, 1/2)": [122, 127, 133, 134, 140, 151, 154, 168, 169, 195, 199, 217, 273, 285, 303, 460, 462, 496, 510, 551, 582, 583, 586, 590, 590, 603, 678, 681, 681, 723], "q = (0, 0, 1) ≡ (1, 0, 0)": [130, 131, 134, 134, 136, 145, 145, 167, 167, 177, 191, 193, 219, 256, 256, 391, 458, 458, 498, 529, 529, 531, 532, 554, 554, 606, 611, 640, 670, 670]}, "dispersion_cm-1": {"(ζ, 0, 0)": {"ζ = 0": [0, 0, 0, 162, 164, 169, 171, 171, 178, 178, 206, 207, 220, 278, 278, 378, 416, 416, 525, 528, 570, 573, 573, 590, 590, 591, 593, 652, 661, 661], "ζ = 1/2*": [81, 81, 127, 134, 146, 152, 160, 166, 181, 186, 191, 201, 213, 265, 275, 375, 435, 481, 505, 514, 542, 552, 557, 571, 586, 602, 616, 623, 640, 689], "ζ = 1": [130, 131, 134, 134, 136, 145, 145, 167, 167, 177, 191, 193, 219, 256, 256, 391, 458, 458, 498, 529, 529, 531, 532, 554, 554, 606, 611, 640, 670, 670]}, "(ζ, ζ, 0)": {"ζ = 0": [0, 0, 0, 162, 164, 169, 171, 171, 178, 178, 206, 207, 220, 278, 278, 378, 416, 416, 525, 528, 570, 573, 573, 590, 590, 591, 593, 652, 661, 661], "ζ = 1/4*": [61, 62, 98, 142, 149, 154, 166, 171, 182, 191, 194, 205, 214, 267, 281, 375, 432, 488, 508, 511, 542, 546, 569, 579, 588, 590, 607, 631, 664, 678], "ζ = 1/2": [101, 103, 115, 120, 156, 157, 159, 162, 168, 186, 198, 202, 212, 248, 281, 384, 469, 480, 481, 509, 518, 550, 563, 583, 588, 596, 604, 645, 659, 663]}, "(0, 0, ζ)": {"ζ = 0": [0, 0, 0, 162, 164, 169, 171, 171, 178, 178, 206, 207, 220, 278, 278, 378, 416, 416, 525, 528, 570, 573, 573, 590, 590, 591, 593, 652, 661, 661], "ζ = 1/2*": [116, 116, 142, 144, 145, 145, 151, 158, 179, 181, 181, 230, 287, 287, 292, 439, 439, 463, 511, 560, 560, 576, 583, 599, 599, 609, 671, 699, 705, 705], "ζ = 1": [130, 131, 134, 134, 136, 145, 145, 167, 167, 177, 191, 193, 219, 256, 256, 391, 458, 458, 498, 529, 529, 531, 532, 554, 554, 606, 611, 640, 670, 670]}}, "density_of_states": {"bin_width_cm-1": 40, "percent_of_modes": [0, 1, 4, 17, 14, 5, 5, 4, 0, 1, 2, 5, 6, 6, 15, 5, 6, 5, 0]}, "mean_frequency_cm-1": 373, "mean_frequency_by_element_cm-1": {"Hf": 163, "Ti": 258, "C": 564}, "debye_temperature_of_the_mean_frequency_K": 716, "widest_gap_cm-1": 70, "branch_groups": [{"branches": 15, "range_cm-1": [0, 303], "kinetic_energy_percent": {"Hf": 79, "Ti": 19}}, {"branches": 15, "range_cm-1": [373, 723], "kinetic_energy_percent": {"C": 99}}], "zero_point_energy_meV_per_atom": 69.4, "vibrational_free_energy_meV_per_atom": {"50 K": 69, "100 K": 68, "200 K": 59, "298 K": 44, "600 K": -40, "1000 K": -206}, "vibrational_entropy_J_per_K_mol_atoms": {"50 K": 0.9, "100 K": 4.5, "200 K": 12.1, "298 K": 18.7, "600 K": 33.5, "1000 K": 45.6}, "isochoric_heat_capacity_J_per_K_mol_atoms": {"50 K": 2.7, "100 K": 7.8, "200 K": 14.5, "298 K": 18.6, "600 K": 23.0, "1000 K": 24.2}, "isochoric_specific_heat_at_298_K_J_per_g_K": 0.226, "mean_on_site_force_constant_N_per_m": {"Hf": 310, "Ti": 201, "C": 231}, "rms_displacement_along_one_axis_at_298_K_Å": {"Hf": 0.046, "Ti": 0.057, "C": 0.059}, "rms_displacement_along_one_axis_at_0_K_Å": {"Hf": 0.025, "Ti": 0.038, "C": 0.051}, "rms_displacement_by_axis_at_298_K_Å": {"Hf": {"c": 0.046, "perpendicular to c": 0.046}, "Ti": {"c": 0.06, "perpendicular to c": 0.056}, "C": {"c": 0.059, "perpendicular to c": 0.058}}}, "structure": {"cell": {"a": 7.248, "c": 4.592}, "sites": [["Hf", "8h", 0.2013, 0.3999, 0], ["Ti", "2a", 0, 0, 0], ["C", "2b", 0, 0, 0.5], ["C", "8h", 0.0987, 0.7049, 0]], "relaxed_in": "r²SCAN", "starting_structure": "a calculated one from the Alexandria database"}, "ground_state": {"method": "r²SCAN", "program": "dft", "energy_above_hull_meV_per_atom": 34, "magnetic_order": "none"}, "notes_on_the_results": {"notes": ["The zone's boundary is listed only where a wave doubles the cell. The softest mode there has 98% of its kinetic energy on Hf, and moves the atoms mostly perpendicular to c. Hf moves furthest."]}, "run_times": {"this_property": ["r²SCAN single point (10 atoms, 768 k-points): 37 s on 4 vCPUs (Intel Xeon).", "r²SCAN single point, 80 runs: from 17 s (10 atoms, 768 k-points) to 13 min (60 atoms, 128 k-points) on 16 vCPUs, summing to 4.1 h.", "phonopy, phonon spectrum and thermal properties from given force constants (10 atoms): 3 s on 4 vCPUs (AMD EPYC).", "phonopy, phonon density of states from given force constants (10 atoms): 2 s on 4 vCPUs (AMD EPYC).", "phonopy, phonon dispersion from given force constants (10 atoms): 1 s on 4 vCPUs (AMD EPYC).", "Together these used 65 vCPU-hours."]}}